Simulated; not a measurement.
{"about": "The threshold displacement energy is the least kinetic energy that one atom of a crystal has to be given for a defect to be left behind. It decides which ions and electrons damage the crystal in plasma etching, ion implantation and electron microscopy, and it depends strongly on the direction of the kick.", "case": "Si, bonded to 4 Si, in Si (diamond structure), kicked in one direction (random direction 19, along [−0.33 −0.95 −1], 49° from pointing at a bonded neighbour)", "series": ["Displacing Si, bonded to 4 Si, in Si (diamond structure), as the kick's direction (indexed in cubic axes) changes", "Displacing an atom A, bonded to 4 A, in crystals A of the diamond structure, with the kick's direction fixed (random direction 19, along [−0.33 −0.95 −1], 49° from pointing at a bonded neighbour), as the crystal changes"], "method": "Born–Oppenheimer molecular dynamics in r²SCAN, in VASP (plane waves to 300 eV, the PAW files Si, one mean-value k-point, no spin, and Gaussian smearing of 0.1 eV), in a cell of 144 atoms at the lattice constants of r²SCAN. One atom of the relaxed crystal is given the kick, and our own velocity Verlet integrator moves the atoms on VASP's forces. Friction on the half of the atoms that lie farthest from the kick stands in for the rest of the crystal. A trajectory ends once every atom is back on a site of its own element, though not necessarily its first one, or once the damage has stopped changing. In this crystal the damage was watched for twice as long as in others, and wasn't relaxed, so it's read from the last, warm frame. Its thresholds may therefore be too low. In a test with a classical potential, 2 of the 18 vacancies that this rule found healed when they were relaxed, and one became a bond defect. In this crystal's own trajectories, some damage healed only after 0.6 to 1.2 ps, but all 16 of the thresholds' pairs that were followed to about 3 ps lasted. The kick is raised in strides of 20%, or more while no atom gets far, and the first stride that leaves damage is halved. Where an atom first went over 1.8 bonds and came back, at under two thirds of the threshold, the kicks 9.5% on either side are tried too.", "limits": "The nuclei are classical and start at rest, with no thermal or zero-point motion, which would blur the threshold. The electrons stay in their lowest state without spin, so excited states and doping play no part. The cell as a whole is neutral, though a vacancy and an interstitial in it can take opposite charges. Damage counts as lasting if it's still there at the end, however small the barrier to its healing, so much of it may not survive at room temperature. A stronger kick doesn't always leave more damage, and a narrow window of damage can be missed between the kicks that were tried, or below them.", "tests_of_the_method": "The cell's size, the friction and the rules for ending a trajectory were tested without DFT, on 180 thresholds in eight classical models of Si, diamond, SiC, GaN, CdTe, quartz and MgO, against longer runs in cells of about 4,000 atoms with no friction, and with the damage relaxed in both. Of the thresholds for any damage, 60% were the same and 86% within 20%, but 8% differed by over a factor of 1.5, and those for a vacancy and an interstitial did about as well. In the same models a search in steps of 9.5% found a lower window of damage in a tenth of the cases, a median 30% lower. The PAW files' errors at short range are from two free atoms' energy in r²SCAN, in VASP at 400 eV, less that with all electrons, in PySCF. Of 24 relaxed vacancy–interstitial pairs that were drawn at random (in Al2O3, AlN, GaAs, Ge, MgO, Si3N4, SiC, SiGe, SiO2), and run for 0.5 ps at about 250 K, 24 lasted. ", "lab_check": "In tetrahedral semiconductors this method passed its check against measurements. It sets r²SCAN's least threshold for a vacancy and an interstitial, over 10 to 16 directions, against one study's least threshold for each atom, as measured by irradiation with electrons: Si in Si, 10.4 against 12.9 eV (−19%, Loferski and Rappaport, Phys. Rev. 111, 432 (1958)); Ge in Ge, 9.52 against 14.5 eV (−34%, Loferski and Rappaport, Phys. Rev. 111, 432 (1958)); C in diamond, 31.1 against 35 eV (−11%, Phys. Rev. B 14, 3690 (1976)); C in SiC (3C), 18 against 21 eV (−14%, Limoge, C. R. Physique 9, 370 (2008)); As in GaAs, 10.4 against 10 eV (+4%, Barry et al., IEEE Trans. Nucl. Sci. 37, 1726 (1990)); P in InP, 10.4 against 8 eV (+30%, Massarani and Bourgoin, Phys. Rev. B 34, 2470 (1986)); Ga in GaN, 23.7 against 19 eV (+25%, IEEE Trans. Nucl. Sci. (2002)). The median error is 19%, against a pass mark of 25%. Of the 13 pairs whose measured values differ by a factor of 1.5 or more, 11 are in the right order, against a mark of 80%, and the error in their log ratios is 32% of those ratios' size, against a mark of 50%. Our rule for an empty site was changed after InP's first results had been seen. That is 7 of the 14 atoms that were planned, and the rest were left out for their cost and their little use in chips. Indium in InP wasn't among them, as its two measurements disagree (3 to 4 eV, and 6.7), but our 10.4 eV is at least 55% over both, and with 6.7 the pairs' order would just miss its mark. Our damage may be among any element and has to last only a picosecond or less, whereas a measurement is put down to one element, and sees only defects that last far longer.", "crystal_in_r²SCAN": {"name": "Si (diamond structure)", "axes_in_which_directions_are_indexed_Å": {"a": [5.44, 0.0, 0.0], "b": [0.0, 5.44, 0.0], "c": [0.0, 0.0, 5.44]}, "volume_per_atom_Å³": 20.12, "masses_Da": {"Si": 28.08}, "shortest_distance_between_the_supercell's_images_Å": 15.9, "the_struck_atom's_bonds_Å": {"Si": [2.36, 2.36, 2.36, 2.36]}, "the_struck_atom's_Bader_charge": 0.0, "mean_Bader_charges": {"Si": 0.0}}, "direction": {"name": "random direction 19, along [−0.33 −0.95 −1], 49° from pointing at a bonded neighbour", "unit_vector": [-0.23, -0.67, -0.706], "atoms_near_its_line": [{"element": "Si", "ahead_Å": 0.26, "aside_Å": 2.34}, {"element": "Si", "ahead_Å": 0.36, "aside_Å": 2.33}, {"element": "Si", "ahead_Å": 1.56, "aside_Å": 1.77}, {"element": "Si", "ahead_Å": 3.74, "aside_Å": 0.89}, {"element": "Si", "ahead_Å": 4.01, "aside_Å": 2.07}, {"element": "Si", "ahead_Å": 4.1, "aside_Å": 1.87}]}, "threshold_displacement_energy_in_r²SCAN": {"for_any_lasting_damage": {"eV": 11.4, "between_eV": [10.9, 11.9]}, "for_a_vacancy_and_an_interstitial": {"eV": 11.4, "between_eV": [10.9, 11.9]}, "about": "Each is the middle of the two kicks that it lies between. The second needs an empty site: one that is left over when as many sites as possible are each given an atom of their own, within 0.8 of their shortest bond, or 0.65 for an atom of another element that has a nearer site. Since this crystal's frames are warm, the atom that started on a site also fills it from within a whole bond, if it's on no other site. The second is usually sought up to three times the first, or 153 eV. The first also counts switched bonds and swapped atoms. Either counts damage among any of the crystal's elements, and not only the struck one."}, "kicks_tried_in_r²SCAN": [{"kick_eV": 6.91, "outcome": "no damage: the crystal healed", "farthest_move_of_the_struck_atom_Å": 2.15, "most_kinetic_energy_of_another_atom_eV": 2.2, "fs": 187, "steps": 58, "drift_in_energy_as_percent_of_the_kick": 0.2}, {"kick_eV": 8.29, "outcome": "no damage: the crystal healed", "farthest_move_of_the_struck_atom_Å": 2.55, "most_kinetic_energy_of_another_atom_eV": 2.4, "fs": 279, "steps": 81, "drift_in_energy_as_percent_of_the_kick": -0.4}, {"kick_eV": 9.95, "outcome": "no damage: the crystal healed", "farthest_move_of_the_struck_atom_Å": 3.03, "most_kinetic_energy_of_another_atom_eV": 3.3, "fs": 355, "steps": 109, "drift_in_energy_as_percent_of_the_kick": -0.2}, {"kick_eV": 10.9, "outcome": "no damage: the crystal healed", "farthest_move_of_the_struck_atom_Å": 3.36, "most_kinetic_energy_of_another_atom_eV": 4.3, "fs": 376, "steps": 124, "drift_in_energy_as_percent_of_the_kick": 0.0}, {"kick_eV": 11.9, "outcome": "damage (empty sites: 1 Si; atoms between sites or sharing one: 1 Si)", "farthest_move_of_the_struck_atom_Å": 4.92, "most_kinetic_energy_of_another_atom_eV": 1.0, "fs": 718, "steps": 164, "drift_in_energy_as_percent_of_the_kick": 0.1}], "course_of_the_weakest_damaging_kick_in_r²SCAN": {"kick_eV": 11.9, "columns": ["fs", "the struck atom's distance from its site, Å", "its kinetic energy, eV", "the cell's potential energy, eV"], "rows": [[3.75, 0.34, 11.24, 0.66], [5.03, 0.45, 10.79, 1.11], [7.68, 0.67, 9.68, 2.15], [11.95, 1.0, 8.08, 3.42], [16.59, 1.33, 7.14, 3.84], [24.95, 1.87, 5.6, 5.26], [37.17, 2.5, 3.15, 7.62], [57.37, 3.19, 1.27, 9.27], [85.28, 3.71, 0.23, 10.54]], "highest_potential_energy": {"eV": 11.01, "as_percent_of_the_kick": 93, "fs": 100.2, "the_struck_atom's_distance_from_its_site_Å": 3.86}, "most_kinetic_energy_of_another_atom": {"element": "Si", "eV": 0.98, "fs": 19.8}, "closest_approaches_Å": {"Si–Si": 1.96}, "error_of_the_PAW_files_for_two_free_atoms_that_close_as_percent_of_the_kick": "No two atoms came within the range that was tested."}, "what_it_leaves_in_r²SCAN": {"kick_eV": 11.9, "the_struck_atom_ends": "between sites, 4.8 Å from its start", "empty_sites": [{"element": "Si", "from_the_struck_atom's_site_Å": 2.36}], "atoms_out_of_place": 1, "those_atoms": [{"atom": "the struck Si (number 0)", "moved_Å": 4.78, "nearest_site": "Si", "from_that_site_Å": 2.3, "from_the_nearest_empty_site_or_its_periodic_image_Å": 4.5, "neighbours_Å": [["Si", 2.38], ["Si", 2.39], ["Si", 2.46], ["Si", 2.62], ["Si", 2.66], ["Si", 2.67]]}], "atoms_that_took_a_like_atom's_site": 1}, "energies_by_method": {"about": "Single points in VASP, without spin, on the r²SCAN structures from the kick of 11.9 eV, each less the perfect cell's energy in the same method. They show how far the methods agree on the energies behind the threshold, and aren't thresholds themselves.", "potential_energy_of_its_highest_frame": {"r²SCAN": {"eV": 11.02}, "PBEsol": {"eV": 9.2, "percent_over_r²SCAN": -16.4}, "RPBE": {"eV": 9.8, "percent_over_r²SCAN": -11.0}, "HSE06": {"eV": 11.35, "percent_over_r²SCAN": 3.0}, "with_other_settings": {"r²SCAN on four k-points": {"eV": 10.99, "percent_over_r²SCAN": -0.2}}, "the_methods_agree_on_its_sign": true}}, "projectiles_from_r²SCAN's_threshold_for_any_damage": {"about": "The least energy with which each could hand a free atom of this element 11.4 eV, in one head-on collision. These aren't a real ion's thresholds: it loses energy on its way in and pushes on several atoms at once, but in a compound can hand on more by way of another element's atom.", "ions_eV": {"H": 85.2, "He": 26.1, "B": 14.2, "F": 11.8, "Ar": 11.8, "As": 14.4, "Xe": 19.6}, "electron_keV": 129.0}, "structures": {"about": "Lengths are in Å, positions are Cartesian, and atoms are counted from 0.", "primitive_cell": {"symbols": ["Si", "Si"], "cell": [[0.0, 2.72, 2.72], [2.72, 0.0, 2.72], [2.72, 2.72, 0.0]], "positions": [[4.0801, 4.0801, 4.0801], [0.0, 0.0, 0.0]]}, "struck_atom_of_the_primitive_cell": 0, "supercell_in_primitive_vectors": [[-5, 2, 2], [-2, 5, -1], [-1, -2, -2]], "struck_atom_of_the_supercell": {"number": 0, "starts_at": [12.24, -17.68, -4.08]}, "supercell_after_the_kick_of_11.9_eV": {"symbols": ["Si", "Si", "Si", "Si", "Si", "Si", "Si", "Si", "Si", "Si", "Si", "Si", "Si", "Si", "Si", "Si", "Si", "Si", "Si", "Si", "Si", "Si", "Si", "Si", "Si", "Si", "Si", "Si", "Si", "Si", "Si", "Si", "Si", "Si", "Si", "Si", "Si", "Si", "Si", "Si", "Si", "Si", "Si", "Si", "Si", "Si", "Si", "Si", "Si", "Si", "Si", "Si", "Si", "Si", "Si", "Si", "Si", "Si", "Si", "Si", "Si", "Si", "Si", "Si", "Si", "Si", "Si", "Si", "Si", "Si", "Si", "Si", "Si", "Si", "Si", "Si", "Si", "Si", "Si", "Si", "Si", "Si", "Si", "Si", "Si", "Si", "Si", "Si", "Si", "Si", "Si", "Si", "Si", "Si", "Si", "Si", "Si", "Si", "Si", "Si", "Si", "Si", "Si", "Si", "Si", "Si", "Si", "Si", "Si", "Si", "Si", "Si", "Si", "Si", "Si", "Si", "Si", "Si", "Si", "Si", "Si", "Si", "Si", "Si", "Si", "Si", "Si", "Si", "Si", "Si", "Si", "Si", "Si", "Si", "Si", "Si", "Si", "Si", "Si", "Si", "Si", "Si", "Si", "Si"], "cell": [[10.8802, -8.1601, -8.1601], [10.8802, -8.1601, 8.1601], [-10.8802, -8.1601, -8.1601]], "positions": [[9.59, -20.49, -6.89], [8.03, -21.84, -8.22], [17.61, -15.06, -1.46], [12.89, -17.99, -4.39], [6.78, -12.24, -9.53], [2.75, -16.34, -13.59], [9.51, -12.25, -6.79], [5.46, -16.31, -10.88], [9.6, -15.03, -4.14], [5.47, -19.01, -8.15], [12.26, -12.24, -4.1], [8.25, -16.35, -8.11], [12.2, -15.02, -1.42], [8.21, -18.91, -5.33], [14.97, -12.24, -1.34], [11.18, -16.41, -5.37], [17.74, -9.49, -1.33], [13.62, -13.58, -5.45], [17.65, -12.15, 1.45], [13.66, -16.38, -2.79], [20.49, -9.46, 1.5], [16.32, -13.55, -2.72], [4.1, -9.5, -9.49], [0.09, -13.58, -13.54], [6.82, -9.51, -6.8], [2.75, -13.58, -10.85], [9.53, -6.84, -6.77], [5.42, -10.89, -10.87], [6.82, -12.27, -4.05], [2.7, -16.33, -8.17], [9.49, -9.52, -4.09], [5.44, -13.62, -8.19], [12.3, -6.82, -4.02], [8.16, -10.88, -8.17], [9.52, -12.25, -1.37], [5.43, -16.3, -5.47], [12.23, -9.51, -1.38], [8.17, -13.66, -5.43], [14.95, -6.82, -1.37], [10.87, -10.88, -5.44], [12.24, -12.26, 1.33], [8.18, -16.32, -2.73], [14.95, -9.53, 1.35], [10.88, -13.62, -2.74], [17.69, -6.83, 1.34], [13.61, -10.89, -2.71], [17.6, -9.43, 4.17], [13.58, -13.65, -0.04], [1.38, -9.53, -6.8], [-2.62, -13.55, -10.91], [4.09, -6.77, -6.8], [0.3, -10.81, -10.97], [4.12, -9.51, -4.11], [-0.01, -13.61, -8.13], [6.88, -6.76, -4.05], [2.75, -10.88, -8.13], [9.62, -3.93, -4.02], [5.43, -8.17, -8.11], [6.72, -9.54, -1.27], [2.71, -13.58, -5.42], [9.53, -6.78, -1.35], [5.49, -10.9, -5.45], [12.26, -4.1, -1.33], [8.13, -8.18, -5.42], [6.71, -12.23, 1.37], [2.72, -16.35, -2.76], [9.52, -9.52, 1.35], [5.42, -13.59, -2.71], [12.25, -6.8, 1.37], [8.11, -10.87, -2.66], [14.99, -4.1, 1.36], [10.86, -8.14, -2.72], [12.24, -9.55, 4.05], [8.13, -13.59, 0.01], [14.95, -6.8, 4.07], [10.89, -10.88, -0.01], [17.68, -6.81, 6.79], [13.6, -10.91, 2.69], [-1.36, -6.8, -6.81], [-5.46, -10.9, -10.87], [1.34, -6.83, -4.07], [-2.71, -10.87, -8.22], [4.07, -4.09, -4.08], [-0.01, -8.17, -8.17], [1.43, -9.45, -1.38], [-2.73, -13.62, -5.43], [4.07, -6.81, -1.38], [-0.01, -10.89, -5.44], [6.81, -4.1, -1.4], [2.73, -8.14, -5.45], [9.6, -1.42, -1.44], [5.47, -5.42, -5.42], [3.82, -9.51, 1.59], [0.04, -13.61, -2.7], [6.77, -6.82, 1.36], [2.76, -10.86, -2.74], [9.5, -4.08, 1.35], [5.47, -8.16, -2.72], [6.82, -9.55, 4.06], [2.65, -13.62, -0.02], [9.53, -6.79, 4.09], [5.25, -10.83, 0.15], [12.23, -4.06, 4.08], [8.15, -8.16, 0.0], [12.27, -6.83, 6.77], [8.16, -10.92, 2.68], [14.93, -4.07, 6.85], [10.87, -8.15, 2.73], [-1.36, -4.09, -4.08], [-5.46, -8.14, -8.15], [-1.35, -6.79, -1.34], [-5.39, -10.9, -5.46], [1.38, -4.08, -1.36], [-2.77, -8.11, -5.43], [4.07, -1.36, -1.36], [0.01, -5.45, -5.44], [1.38, -6.77, 1.34], [-2.76, -10.86, -2.74], [4.12, -4.08, 1.33], [-0.02, -8.16, -2.7], [6.82, -1.34, 1.34], [2.7, -5.46, -2.72], [4.11, -6.76, 4.1], [0.08, -10.82, 0.03], [6.82, -4.09, 4.09], [2.75, -8.12, 0.02], [9.49, -1.37, 4.08], [5.45, -5.47, -0.03], [9.52, -4.06, 6.77], [5.41, -8.16, 2.71], [12.38, -3.98, 9.61], [8.2, -8.19, 5.41], [-1.35, -1.35, -1.35], [-5.62, -5.3, -5.39], [1.34, -1.35, 1.37], [-2.73, -5.44, -2.71], [4.05, 1.42, 1.37], [0.0, -2.72, -2.71], [4.12, -1.39, 4.08], [-0.01, -5.41, -0.01], [6.72, 1.45, 4.07], [2.72, -2.71, 0.01], [3.83, 4.3, 4.1], [0.03, 0.01, -0.02]]}}, "run_times": ["r²SCAN relaxation of the crystal's own cell in VASP (2 atoms): 25 s on 16 vCPUs (AMD EPYC).", "r²SCAN relaxation in VASP (144 atoms): 186 s on 32 vCPUs (AMD EPYC).", "a leg of a r²SCAN trajectory in VASP, 7 runs (144 atoms): 220 to 3,646 s each on 32 vCPUs (AMD EPYC, Intel Xeon).", "single points in VASP (r²SCAN, PBEsol, RPBE), 2 runs (144 atoms): 135 to 143 s each on 32 vCPUs (AMD EPYC, Intel Xeon).", "single point in VASP (r²SCAN), 2 runs (144 atoms): 178 to 184 s each on 32 vCPUs (Intel Xeon).", "single points in VASP (r²SCAN, HSE06), 2 runs (144 atoms): 1,165 to 1,403 s each on 32 vCPUs (AMD EPYC).", "r²SCAN single point in VASP, with Bader's charges by critic2 (144 atoms): 74 s on 32 vCPUs (AMD EPYC)."]}